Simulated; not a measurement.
{"formula": "Au4SnBi2Sb", "space_group": "I4/mmm", "property": "Mössbauer parameters", "of": {"nucleus": "121Sb"}, "method": {"name": "r²SCAN+rVV10", "program": "dft", "known_error": "In our tests its isomer shifts missed 16 measured ones by 0.5 mm/s on average, and its quadrupole couplings missed 83 measured ones of various elements, three of them Sb's, by 10% in the median."}, "notes": ["The parameters are for atoms at rest. Velocities are for the γ ray of 37.13 keV. The coupling is eQVzz, for the ground level's tabulated quadrupole moment Q of −543 mb (Stone, IAEA, INDC(NDS)-0833, 2021).", "The isomer shift is against InSb, from the density at the nucleus by a straight line that is fitted to the measured shifts of 16 sites. In our tests that line put InSb itself at +0.47 mm/s, and not at zero. How well it ranks similar crystals hasn't been tested.", "Spin–orbit coupling is left out, which can move the gradients at and beside Au, Sn, Bi and Sb. In our tests it moved some heavy elements' by next to nothing, and Bi's in Bi₂Se₃ by over half."], "caution": "Some of these results are doubtful; see the notes after them.", "structure": {"cell": {"a": 5.765, "c": 11.529}, "sites": [["Au", "4c", 0, 0.5, 0], ["Au", "4e", 0, 0, 0.2476], ["Sn", "2a", 0, 0, 0], ["Bi", "4d", 0, 0.5, 0.25], ["Sb", "2b", 0, 0, 0.5]], "relaxed_in": "r²SCAN+rVV10", "starting_structure": "a calculated one from the Alexandria database"}, "values": {"sites": {"Sb": {"isomer_shift_mm_per_s": -2.23, "quadrupole_coupling_mm_per_s": -0.48}}}, "ground_state": {"method": "r²SCAN+rVV10", "program": "dft", "energy_above_hull_meV_per_atom": 46, "magnetic_order": "none"}, "notes_on_the_results": {"notes": ["At Sb, a coarser mesh of k-points changes the quadrupole coupling by 0.30 mm/s.", "So its gradient, in 10²¹ V/m², isn't given as a value: Vzz = +1.09 along c (towards a neighbouring Au) and η = 0.00.", "By Löwdin's projections, Sb's valence shell holds 1.87 s and 3.41 p electrons, of which the p orbital along the axis of Vzz holds 1.14 electrons, and the two across it 1.14 each on average. These counts move charge from anions to cations, so they compare only between sites with like neighbours, and to about 0.03 electron. In our tests an imbalance of under 0.2 electron followed the gradient poorly. In a few test crystals an s electron was worth about −19 mm/s of shift, and a p electron +1.", "The remaining notes are on the crystal's structure and ground state.", "The crystal's relaxation began in space group Fmmm with 8 atoms in the primitive cell, and ended within 0.03 Å of the higher symmetry of space group I4/mmm."]}, "run_times": {"this_property": ["r²SCAN+rVV10 single point with electric field gradients, 2 runs (8 atoms): 14 s (972 k-points) and 23 s (2,025 k-points) on 16 vCPUs (AMD EPYC).", "r²SCAN+rVV10 single point (8 atoms, 432 k-points): 36 s on 4 vCPUs (AMD EPYC).", "Together these used 12 vCPU-minutes."]}}